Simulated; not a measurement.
{"material": "TiCu₂Al on GaAs(001)", "family": "metallic compounds on III–V and II–VI semiconductors", "design": {"semiconductor": "GaAs", "face": "(001)", "contact": "TiCu2Al"}, "name": "TiCu₂Al on GaAs(001)", "semiconductor": "GaAs", "semiconductor_face": "(001)", "contact": "TiCu2Al", "contact_structure": "relaxed from COD 1541231", "contact_space_group": "Fm-3m", "spin": "none, so any magnetic order is left out", "terminating_element": null, "segregated_element": null, "method": "Periodic cells of alternating semiconductor and contact, each with two interfaces and its own orientation of the contact, which takes the strain. The learned potential PET-MAD chose each cell's endings and arrangement. Our DFT code then relaxed all but the semiconductor's middle in r²SCAN (PAW, 480 eV). A barrier joins r²SCAN's Fermi level to the bulk's HSE06 band edges through the electrostatic potential in that middle, with spin–orbit coupling in the valence edge. It and the interface energy are means of the cell's two interfaces. The interface energy is against the bulk semiconductor and the strained contact, whose strain energy is the learned potential's, at the chemical potentials given, which are in the middle of any range that is left free, and against the pure element for any added atoms. That with no reservoir has each cell at the potentials that favour it least, of those that the two crystals allow. A relaxation has settled once its forces are under 0.12 eV/Å and the next step promises under 0.03 eV, or once they are under 0.35 eV/Å and two steps have gained under 0.03 eV.", "check_against_measurements": {"summary": "This method failed its comparison with measurements on such contacts. Against 47 published barriers of cleanly laid contacts on III–V crystals, nearly all pure metals and two on an antimony-covered face, it was 0.30 eV off (root mean square), and 0.19 eV too low on average. The difference between two contacts on one crystal was 0.22 eV off, which is worse than the 0.17 eV of predicting none, though the difference between two semiconductors under one metal did beat that. These compounds, the ordered alloys and interface energies are unchecked. So these values are this method's, and aren't known to be a real contact's.", "properties": {}}, "notes": ["arsenic's chemical potential is against its layers as r²SCAN relaxed them, which lie much further apart than in grey arsenic", "every interface is clean and at 0 K; the search lets the outer 3 to 4 Å of each crystal mix, which for a reactive metal can take up most or all of the contact, as that may be only 11 Å thick", "the search is short and can miss the lowest arrangement, and the barriers have no image lowering or band bending", "the k-mesh is shifted to leave out the zone's centre, so states at a band's very edge aren't sampled; a negative barrier means that the Fermi level lies in the band, and its size is rough", "VASP supplied the band edges' small steps from the k-mesh to the true extrema, and the spin–orbit shift"], "caution": "Some of these results are doubtful; see the notes after them.", "electron_barrier_eV": 0.26, "hole_barrier_eV": 0.96, "hse06_band_gap_eV": 1.23, "interface_energy_J_per_m2": 0.85, "interface_energy_with_no_reservoir_J_per_m2": 1.48, "values_are": "means over the cells", "cells_without_a_result": 0, "barrier_standard_error_eV": 0.1, "barrier_standard_error_is": "from the difference between a cell's two interfaces", "chemical_potentials_against_the_elements_eV": {"Ga": -0.45, "As": -0.45, "Ti": -0.46, "Cu": -0.23, "Al": -0.46}, "cells": [{"contact_face": "(100)", "contact_strains_percent": [-5.2, -5.2], "area_angstrom2": 64.3, "formula": "Al20As36Cu32Ga32Ti23", "electron_barrier_eV": 0.23, "hole_barrier_eV": 1.0, "interface_energy_J_per_m2": 0.53, "rough_electron_barriers_at_the_semiconductors_upper_and_lower_faces_from_the_field_in_its_middle_eV": [0.44, 0.02], "k_mesh": [4, 4, 1], "largest_force_eV_per_angstrom": 0.032, "relaxation_settled": true, "thickest_mixed_layer_angstrom": 0.2, "contact_atoms": 75, "contact_atoms_over_3.6_angstrom_from_the_semiconductors": 48, "structure_from_the_learned_potential": {"lattice_angstrom": [[8.019, 0.0, 0.0], [0.0, 8.019, 0.0], [1.992, -1.993, 39.892]], "species": ["Ti", "Ti", "Ti", "Al", "Ti", "Al", "Al", "Al", "Cu", "Cu", "Cu", "Cu", "Cu", "Cu", "Cu", "Cu", "Al", "Al", "Al", "Al", "Ti", "Ti", "Ti", "Ti", "As", "As", "As", "As", "Ti", "Ti", "Ga", "Ga", "Ga", "Ga", "As", "As", "As", "As", "Ga", "Ga", "Ga", "Ga", "As", "As", "As", "As", "Ga", "Ga", "Ga", "Ga", "As", "As", "As", "As", "Ga", "Ga", "Ga", "Ga", "As", "As", "As", "As", "Ga", "Ga", "Ga", "Ga", "As", "As", "As", "As", "Ga", "Ga", "Ga", "Ga", "As", "As", "As", "As", "Ga", "Ga", "Ga", "Ga", "As", "As", "As", "As", "Ga", "Ga", "Ga", "Ga", "Ti", "As", "As", "As", "As", "Ti", "Ti", "Ti", "Ti", "Al", "Al", "Al", "Al", "Cu", "Cu", "Cu", "Cu", "Cu", "Cu", "Cu", "Cu", "Al", "Al", "Ti", "Ti", "Al", "Ti", "Al", "Ti", "Cu", "Cu", "Cu", "Cu", "Cu", "Cu", "Cu", "Cu", "Ti", "Ti", "Ti", "Ti", "Al", "Al", "Al", "Al", "Cu", "Cu", "Cu", "Cu", "Cu", "Cu", "Cu", "Cu"], "cartesian_positions_angstrom": [[6.027, 1.986, -16.796], [2.017, 5.996, -16.796], [6.026, 6.024, -16.795], [0.022, 4.004, -16.782], [2.017, 2.013, -16.796], [4.032, 8.014, -16.783], [4.012, 4.005, -16.782], [0.002, 8.014, -16.78], [6.029, 4.006, -15.216], [2.019, 8.015, -15.216], [0.011, 6.007, -15.205], [0.011, 2.0, -15.205], [4.021, 1.998, -15.205], [4.02, 6.01, -15.205], [2.018, 4.005, -15.109], [6.027, 8.015, -15.108], [6.025, 2.02, -13.652], [2.015, 6.03, -13.652], [2.015, 1.982, -13.651], [6.024, 5.992, -13.651], [0.044, 8.015, -13.44], [4.053, 4.005, -13.44], [7.998, 4.003, -13.438], [3.988, 8.013, -13.438], [4.01, 6.01, -11.59], [0.0, 6.011, -11.591], [0.0, 2.0, -11.59], [4.01, 2.001, -11.591], [2.011, 8.016, -11.5], [6.021, 4.007, -11.5], [2.004, 2.11, -9.952], [6.014, 6.119, -9.952], [2.006, 5.897, -9.956], [6.016, 1.888, -9.956], [2.006, 8.01, -8.568], [6.016, 4.0, -8.568], [2.004, 4.004, -8.499], [6.014, 8.014, -8.499], [7.988, 4.008, -7.099], [4.041, 4.006, -7.102], [3.978, -0.002, -7.099], [0.032, -0.003, -7.102], [4.01, 6.011, -5.693], [4.01, 2.003, -5.692], [8.02, 6.013, -5.692], [8.02, 2.001, -5.693], [6.015, 2.005, -4.253], [6.015, 6.015, -4.253], [2.005, 2.005, -4.253], [2.005, 6.015, -4.253], [6.015, 4.01, -2.835], [6.015, 0.0, -2.835], [2.005, 4.01, -2.835], [2.005, 0.0, -2.835], [0.0, 0.0, -1.418], [0.0, 4.01, -1.418], [4.01, 0.0, -1.418], [4.01, 4.01, -1.418], [0.0, 2.005, 0.0], [0.0, 6.015, 0.0], [4.01, 2.005, 0.0], [4.01, 6.015, 0.0], [2.005, 6.015, 1.418], [2.005, 2.005, 1.418], [6.015, 6.015, 1.418], [6.015, 2.005, 1.418], [2.005, 0.0, 2.835], [2.005, 4.01, 2.835], [6.015, 0.0, 2.835], [6.015, 4.01, 2.835], [4.01, 4.01, 4.253], [4.01, 0.0, 4.253], [8.019, 4.01, 4.253], [8.019, 0.0, 4.253], [4.005, 6.015, 5.683], [4.006, 2.004, 5.682], [8.023, 6.014, 5.683], [8.023, 2.004, 5.682], [6.014, 1.947, 7.086], [6.014, 6.08, 7.085], [2.005, 1.99, 7.108], [2.004, 6.035, 7.11], [6.012, 4.012, 8.46], [2.006, 0.002, 8.536], [2.004, 4.011, 8.533], [6.016, 0.002, 8.578], [7.915, 4.008, 9.908], [4.113, 4.013, 9.913], [3.982, 0.006, 9.964], [0.031, 0.004, 9.964], [1.999, 4.014, 11.446], [0.018, 6.034, 11.53], [3.98, 6.037, 11.531], [3.98, 1.99, 11.533], [0.022, 1.986, 11.534], [6.008, 6.037, 13.312], [6.008, 1.995, 13.315], [1.997, 5.994, 13.384], [2.0, 2.034, 13.387], [3.989, 0.006, 13.546], [0.013, 0.006, 13.549], [0.023, 4.016, 13.575], [3.98, 4.016, 13.576], [6.014, 4.017, 14.995], [6.011, 0.007, 15.022], [2.004, 0.005, 15.052], [4.017, 6.019, 15.126], [4.019, 2.013, 15.126], [8.002, 6.017, 15.126], [8.002, 2.014, 15.128], [2.003, 4.016, 15.15], [6.012, 6.024, 16.69], [6.012, 2.01, 16.691], [8.009, 0.005, 16.702], [4.015, 0.007, 16.704], [2.003, 1.999, 16.699], [4.032, 4.015, 16.705], [2.002, 6.034, 16.7], [7.994, 4.017, 16.707], [2.002, 0.007, 18.304], [2.003, 4.016, 18.278], [6.013, 0.006, 18.308], [6.012, 4.016, 18.317], [-0.003, 2.01, 18.294], [-0.004, 6.023, 18.301], [4.01, 2.011, 18.301], [4.011, 6.021, 18.294], [6.009, 6.022, 19.905], [6.017, 2.01, 19.904], [2.007, 6.018, 19.897], [1.999, 2.015, 19.898], [4.007, 0.004, 19.903], [4.005, 4.019, 19.902], [8.018, 0.01, 19.904], [8.022, 4.014, 19.901], [8.02, 6.021, 21.486], [8.02, 2.012, 21.518], [4.006, 6.022, 21.518], [4.007, 2.012, 21.486], [6.014, 0.006, 21.508], [6.014, 4.016, 21.505], [2.005, 0.006, 21.504], [2.004, 4.016, 21.508]]}, "structure_relaxed_in_r2scan": {"lattice_angstrom": [[8.019, 0.0, 0.0], [0.0, 8.019, 0.0], [1.993, -1.995, 39.979]], "species": ["Ti", "Ti", "Ti", "Al", "Ti", "Al", "Al", "Al", "Cu", "Cu", "Cu", "Cu", "Cu", "Cu", "Cu", "Cu", "Al", "Al", "Al", "Al", "Ti", "Ti", "Ti", "Ti", "As", "As", "As", "As", "Ti", "Ti", "Ga", "Ga", "Ga", "Ga", "As", "As", "As", "As", "Ga", "Ga", "Ga", "Ga", "As", "As", "As", "As", "Ga", "Ga", "Ga", "Ga", "As", "As", "As", "As", "Ga", "Ga", "Ga", "Ga", "As", "As", "As", "As", "Ga", "Ga", "Ga", "Ga", "As", "As", "As", "As", "Ga", "Ga", "Ga", "Ga", "As", "As", "As", "As", "Ga", "Ga", "Ga", "Ga", "As", "As", "As", "As", "Ga", "Ga", "Ga", "Ga", "Ti", "As", "As", "As", "As", "Ti", "Ti", "Ti", "Ti", "Al", "Al", "Al", "Al", "Cu", "Cu", "Cu", "Cu", "Cu", "Cu", "Cu", "Cu", "Al", "Al", "Ti", "Ti", "Al", "Ti", "Al", "Ti", "Cu", "Cu", "Cu", "Cu", "Cu", "Cu", "Cu", "Cu", "Ti", "Ti", "Ti", "Ti", "Al", "Al", "Al", "Al", "Cu", "Cu", "Cu", "Cu", "Cu", "Cu", "Cu", "Cu"], "cartesian_positions_angstrom": [[6.023, 1.978, -16.836], [2.02, 5.987, -16.838], [6.019, 6.032, -16.838], [0.02, 4.003, -16.799], [2.016, 2.022, -16.837], [4.029, 8.012, -16.8], [4.01, 4.007, -16.799], [-0.001, 8.016, -16.798], [6.025, 4.006, -15.233], [2.014, 8.014, -15.233], [0.009, 6.009, -15.221], [0.009, 2.0, -15.219], [4.019, 1.999, -15.217], [4.019, 6.01, -15.215], [2.015, 4.005, -15.089], [6.022, 8.015, -15.089], [6.024, 2.008, -13.68], [2.014, 6.018, -13.681], [2.013, 1.992, -13.681], [6.023, 6.002, -13.681], [0.044, 8.015, -13.417], [4.055, 4.005, -13.415], [7.992, 4.005, -13.417], [3.982, 8.014, -13.415], [4.017, 6.01, -11.642], [0.005, 6.01, -11.645], [0.008, 2.0, -11.645], [4.014, 2.001, -11.645], [2.012, 8.014, -11.448], [6.021, 4.002, -11.448], [2.009, 2.12, -9.945], [6.018, 6.13, -9.944], [2.01, 5.889, -9.946], [6.02, 1.88, -9.947], [2.006, 8.014, -8.562], [6.017, 4.005, -8.562], [2.006, 4.006, -8.471], [6.016, 8.016, -8.471], [7.98, 4.007, -7.096], [4.052, 4.007, -7.097], [3.97, -0.002, -7.096], [0.042, -0.002, -7.097], [4.01, 6.012, -5.678], [4.01, 2.003, -5.678], [8.02, 6.013, -5.678], [8.02, 2.003, -5.678], [6.015, 2.005, -4.253], [6.015, 6.015, -4.253], [2.005, 2.005, -4.253], [2.005, 6.015, -4.253], [6.015, 4.01, -2.835], [6.015, 0.0, -2.835], [2.005, 4.01, -2.835], [2.005, 0.0, -2.835], [0.0, 0.0, -1.418], [0.0, 4.01, -1.418], [4.01, 0.0, -1.418], [4.01, 4.01, -1.418], [0.0, 2.005, 0.0], [0.0, 6.015, 0.0], [4.01, 2.005, 0.0], [4.01, 6.015, 0.0], [2.005, 6.015, 1.418], [2.005, 2.005, 1.418], [6.015, 6.015, 1.418], [6.015, 2.005, 1.418], [2.005, 0.0, 2.835], [2.005, 4.01, 2.835], [6.015, 0.0, 2.835], [6.015, 4.01, 2.835], [4.01, 4.01, 4.253], [4.01, 0.0, 4.253], [8.019, 4.01, 4.253], [8.019, 0.0, 4.253], [4.0, 6.013, 5.664], [4.0, 2.007, 5.664], [8.028, 6.013, 5.664], [8.027, 2.007, 5.664], [6.014, 1.942, 7.066], [6.014, 6.08, 7.066], [2.004, 1.992, 7.106], [2.004, 6.03, 7.106], [6.013, 4.011, 8.42], [2.004, 0.001, 8.508], [2.003, 4.011, 8.515], [6.014, 0.001, 8.543], [7.903, 4.011, 9.889], [4.124, 4.012, 9.89], [3.987, 0.003, 9.957], [0.022, 0.003, 9.958], [2.003, 4.013, 11.419], [0.019, 6.038, 11.532], [3.986, 6.039, 11.533], [3.985, 1.987, 11.533], [0.019, 1.986, 11.534], [6.012, 6.039, 13.294], [6.012, 1.988, 13.294], [2.002, 5.989, 13.368], [2.002, 2.038, 13.369], [4.003, 0.005, 13.567], [0.001, 0.003, 13.567], [0.001, 4.014, 13.59], [4.004, 4.013, 13.591], [6.012, 4.014, 14.996], [6.012, 0.005, 15.026], [2.002, 0.004, 15.021], [4.019, 6.01, 15.124], [4.021, 2.018, 15.125], [8.003, 6.01, 15.125], [8.003, 2.019, 15.124], [2.002, 4.015, 15.136], [6.014, 6.019, 16.698], [6.01, 2.01, 16.698], [8.01, 0.002, 16.723], [4.013, 0.007, 16.723], [2.004, 1.997, 16.693], [4.032, 4.011, 16.746], [2.0, 6.032, 16.694], [7.991, 4.017, 16.747], [2.002, 0.005, 18.33], [2.002, 4.014, 18.297], [6.012, 0.004, 18.322], [6.012, 4.015, 18.35], [0.0, 2.006, 18.311], [-0.001, 6.024, 18.326], [4.005, 2.005, 18.326], [4.005, 6.023, 18.31], [6.008, 6.021, 19.935], [6.015, 2.008, 19.934], [2.006, 6.019, 19.934], [1.999, 2.01, 19.935], [4.008, -0.0, 19.939], [4.001, 4.019, 19.936], [8.016, 0.01, 19.939], [8.023, 4.01, 19.936], [8.018, 6.019, 21.526], [8.018, 2.011, 21.58], [4.006, 6.018, 21.58], [4.006, 2.01, 21.526], [6.012, 0.005, 21.557], [6.012, 4.014, 21.543], [2.002, 0.004, 21.551], [2.002, 4.015, 21.561]]}}, {"contact_face": "(110)", "contact_strains_percent": [0.6, -5.2], "area_angstrom2": 96.5, "formula": "Al28As54Cu51Ga48Ti30", "electron_barrier_eV": 0.3, "hole_barrier_eV": 0.93, "interface_energy_J_per_m2": 1.16, "k_mesh": [6, 2, 1], "largest_force_eV_per_angstrom": 0.048, "relaxation_settled": true, "thickest_mixed_layer_angstrom": 0.4, "contact_atoms": 109, "contact_atoms_over_3.6_angstrom_from_the_semiconductors": 79, "structure_from_the_learned_potential": {"lattice_angstrom": [[4.01, 4.01, 0.0], [-12.029, 12.029, 0.0], [-5.961, 2.038, 39.5]], "species": ["Al", "Al", "Cu", "Al", "Cu", "Cu", "Cu", "Cu", "Al", "Ti", "Cu", "Ti", "Cu", "Cu", "Ti", "Ti", "Al", "Ti", "Ti", "Cu", "Cu", "Cu", "Al", "Al", "Cu", "Ti", "Al", "Ti", "Cu", "As", "As", "Ti", "As", "As", "As", "As", "Ga", "Ga", "Ga", "Ga", "Ga", "Ga", "As", "As", "As", "As", "As", "As", "Ga", "Ga", "Ga", "Ga", "Ga", "Ga", "As", "As", "As", "As", "As", "As", "Ga", "Ga", "Ga", "Ga", "Ga", "Ga", "As", "As", "As", "As", "As", "As", "Ga", "Ga", "Ga", "Ga", "Ga", "Ga", "As", "As", "As", "As", "As", "As", "Ga", "Ga", "Ga", "Ga", "Ga", "Ga", "As", "As", "As", "As", "As", "As", "Ga", "Ga", "Ga", "Ga", "Ga", "Ga", "As", "As", "As", "As", "As", "As", "Ga", "Ga", "Ga", "Ga", "Ga", "Ga", "As", "As", "As", "As", "As", "As", "Ga", "Ga", "Ga", "Ga", "Ga", "Ga", "As", "As", "As", "As", "As", "Ti", "As", "Cu", "Ti", "Ti", "Ti", "Al", "Cu", "Ti", "Cu", "Cu", "Cu", "Al", "Cu", "Al", "Al", "Ti", "Ti", "Cu", "Cu", "Cu", "Cu", "Ti", "Cu", "Al", "Cu", "Cu", "Al", "Ti", "Al", "Cu", "Al", "Ti", "Ti", "Ti", "Ti", "Cu", "Cu", "Cu", "Cu", "Cu", "Cu", "Cu", "Cu", "Al", "Al", "Al", "Al", "Ti", "Ti", "Ti", "Ti", "Cu", "Cu", "Cu", "Cu", "Cu", "Cu", "Cu", "Cu", "Al", "Al", "Al", "Al", "Ti", "Ti", "Ti", "Ti", "Cu", "Cu", "Cu", "Cu", "Cu", "Cu", "Cu", "Cu", "Al", "Al", "Al", "Al"], "cartesian_positions_angstrom": [[-2.884, 3.065, -15.453], [-8.894, 9.117, -15.451], [-1.384, 7.486, -15.534], [-11.97, 12.172, -15.438], [-6.413, 8.524, -15.429], [-3.341, 5.594, -15.5], [1.527, 4.588, -15.511], [-0.349, 2.667, -15.504], [-5.838, 6.012, -15.405], [-3.863, 8.064, -15.414], [-4.305, 10.584, -15.405], [-9.924, 14.128, -15.408], [-9.457, 11.578, -15.369], [-7.418, 13.685, -15.348], [-6.84, 11.131, -15.152], [-0.936, 5.064, -14.698], [-5.334, 9.443, -13.376], [-4.113, 4.26, -13.379], [-1.575, 1.872, -13.376], [-8.801, 15.165, -13.331], [-5.027, 7.014, -13.297], [-10.961, 12.969, -13.3], [-8.51, 12.577, -13.286], [-2.505, 6.705, -13.254], [-2.847, 9.179, -13.258], [-7.816, 7.951, -13.229], [0.765, 3.562, -13.234], [-10.078, 10.161, -13.172], [-6.441, 11.502, -12.537], [0.062, 6.047, -12.001], [-8.021, 9.912, -11.524], [-1.861, 4.102, -11.647], [-4.092, 5.802, -11.365], [-7.932, 14.098, -11.335], [-4.021, 10.326, -11.323], [0.036, 2.1, -11.318], [1.898, 5.904, -10.021], [-6.042, 10.04, -9.931], [-9.909, 9.997, -9.918], [-9.961, 14.01, -9.924], [-2.016, 6.076, -9.959], [-2.044, 10.012, -9.867], [-1.997, 3.969, -8.579], [-9.989, 12.013, -8.526], [-6.026, 8.031, -8.518], [2.006, 3.993, -8.538], [-6.033, 12.023, -8.499], [-2.017, 7.993, -8.507], [-12.005, 12.049, -7.106], [-4.02, 12.029, -7.086], [-3.998, 3.994, -7.112], [-0.004, 3.994, -7.112], [-8.016, 12.048, -7.064], [-4.037, 8.008, -7.072], [-8.02, 10.026, -5.678], [-8.024, 14.057, -5.682], [-4.011, 5.993, -5.688], [-4.004, 10.021, -5.68], [0.002, 2.007, -5.687], [0.001, 6.001, -5.697], [-6.015, 6.015, -4.253], [-6.015, 10.024, -4.253], [-2.005, 2.005, -4.253], [-2.005, 6.015, -4.253], [-10.024, 10.024, -4.253], [-10.024, 14.034, -4.253], [-6.015, 8.019, -2.835], [-6.015, 12.029, -2.835], [-2.005, 4.01, -2.835], [-2.005, 8.019, -2.835], [-10.024, 12.029, -2.835], [2.005, 4.01, -2.835], [-4.01, 4.01, -1.418], [-4.01, 8.019, -1.418], [0.0, 0.0, -1.418], [0.0, 4.01, -1.418], [-8.019, 8.019, -1.418], [-8.019, 12.029, -1.418], [-4.01, 6.015, 0.0], [-4.01, 10.024, 0.0], [0.0, 2.005, 0.0], [0.0, 6.015, 0.0], [-8.019, 10.024, 0.0], [-8.019, 14.034, 0.0], [-2.005, 2.005, 1.418], [-2.005, 6.015, 1.418], [-10.024, 10.024, 1.418], [2.005, 2.005, 1.418], [-6.015, 6.015, 1.418], [-6.015, 10.024, 1.418], [-2.005, 4.01, 2.835], [-2.005, 8.019, 2.835], [-10.024, 12.029, 2.835], [2.005, 4.01, 2.835], [-6.015, 8.019, 2.835], [-6.015, 12.029, 2.835], [0.0, 0.0, 4.253], [0.0, 4.01, 4.253], [-8.019, 8.019, 4.253], [-8.019, 12.029, 4.253], [-4.01, 4.01, 4.253], [-4.01, 8.019, 4.253], [0.005, 2.012, 5.7], [0.022, 6.011, 5.684], [-8.043, 10.028, 5.684], [-8.038, 14.04, 5.689], [-3.985, 6.009, 5.679], [-4.025, 10.015, 5.676], [-2.0, 10.004, 7.038], [-6.04, 10.018, 7.077], [-1.97, 5.963, 7.087], [-10.053, 10.089, 7.095], [2.014, 6.014, 7.119], [2.004, 2.052, 7.133], [-6.063, 12.042, 8.469], [-1.931, 8.004, 8.461], [-6.067, 7.974, 8.487], [-10.057, 12.08, 8.568], [-1.954, 3.993, 8.58], [2.025, 4.052, 8.6], [-3.955, 7.948, 9.742], [-8.025, 12.067, 9.917], [-4.146, 11.98, 9.902], [-3.981, 4.012, 9.94], [0.008, 0.061, 10.05], [0.042, 3.958, 10.038], [-4.351, 9.81, 11.298], [-4.091, 6.064, 11.303], [-7.959, 10.024, 11.372], [-8.167, 14.037, 11.427], [-0.029, 6.062, 11.42], [-6.21, 7.842, 11.727], [0.191, 2.096, 11.724], [2.623, 4.472, 12.664], [-6.166, 10.263, 13.192], [-3.652, 7.814, 13.223], [-0.021, 4.302, 13.285], [-2.354, 2.682, 13.283], [-2.743, 5.173, 13.337], [-9.756, 13.918, 13.358], [-6.94, 13.014, 13.396], [-8.81, 11.202, 13.423], [-0.957, 7.075, 13.421], [-11.256, 11.494, 13.463], [-3.598, 10.362, 13.436], [-5.322, 5.564, 13.442], [-8.46, 8.66, 13.46], [-0.865, 1.051, 15.176], [-6.732, 7.252, 15.43], [0.649, 5.636, 15.441], [-4.244, 6.646, 15.447], [-7.344, 9.733, 15.448], [-1.323, 3.582, 15.484], [-3.822, 4.13, 15.472], [-2.354, 8.602, 15.471], [-4.794, 9.182, 15.498], [-8.382, 14.596, 15.542], [-5.381, 11.605, 15.475], [-7.882, 12.161, 15.54], [-9.866, 10.128, 15.543], [-1.804, 6.098, 15.511], [-10.384, 12.65, 15.583], [1.136, 3.106, 15.521], [-3.344, 7.655, 17.602], [-6.327, 10.626, 17.603], [-9.387, 13.654, 17.685], [-0.32, 4.604, 17.632], [-2.843, 5.131, 17.643], [-5.851, 8.12, 17.72], [-8.85, 11.134, 17.684], [0.096, 2.048, 17.541], [2.216, 4.164, 17.544], [-0.825, 7.139, 17.643], [-3.794, 10.184, 17.647], [-6.857, 13.139, 17.692], [-2.349, 2.617, 17.626], [-5.332, 5.637, 17.591], [-8.343, 8.641, 17.598], [-11.366, 11.621, 17.669], [-6.846, 7.126, 19.874], [-9.853, 10.132, 19.82], [-0.841, 1.114, 19.775], [-3.831, 4.122, 19.79], [-2.329, 8.622, 19.72], [-5.349, 11.634, 19.72], [-8.348, 14.648, 19.822], [0.668, 5.623, 19.806], [-1.329, 3.619, 19.809], [-4.326, 6.636, 19.72], [-7.337, 9.638, 19.722], [-10.369, 12.634, 19.827], [-1.828, 6.124, 19.788], [-4.83, 9.137, 19.852], [-7.852, 12.137, 19.816], [1.168, 3.118, 19.784], [-6.305, 10.586, 21.895], [-9.371, 13.659, 21.946], [-0.311, 4.605, 21.962], [-3.371, 7.667, 21.9], [-5.939, 8.024, 22.148], [-8.834, 11.147, 21.97], [0.124, 2.063, 21.99], [-2.822, 5.131, 21.95], [-0.836, 7.121, 21.942], [-3.743, 10.22, 22.151], [-6.862, 13.117, 21.971], [2.236, 4.176, 21.999], [-5.317, 5.604, 21.856], [-8.373, 8.64, 21.861], [-11.344, 11.624, 21.982], [-2.338, 2.626, 21.992]]}, "structure_relaxed_in_r2scan": {"lattice_angstrom": [[4.01, 4.01, 0.0], [-12.029, 12.029, 0.0], [-5.914, 2.052, 39.444]], "species": ["Al", "Al", "Cu", "Al", "Cu", "Cu", "Cu", "Cu", "Al", "Ti", "Cu", "Ti", "Cu", "Cu", "Ti", "Ti", "Al", "Ti", "Ti", "Cu", "Cu", "Cu", "Al", "Al", "Cu", "Ti", "Al", "Ti", "Cu", "As", "As", "Ti", "As", "As", "As", "As", "Ga", "Ga", "Ga", "Ga", "Ga", "Ga", "As", "As", "As", "As", "As", "As", "Ga", "Ga", "Ga", "Ga", "Ga", "Ga", "As", "As", "As", "As", "As", "As", "Ga", "Ga", "Ga", "Ga", "Ga", "Ga", "As", "As", "As", "As", "As", "As", "Ga", "Ga", "Ga", "Ga", "Ga", "Ga", "As", "As", "As", "As", "As", "As", "Ga", "Ga", "Ga", "Ga", "Ga", "Ga", "As", "As", "As", "As", "As", "As", "Ga", "Ga", "Ga", "Ga", "Ga", "Ga", "As", "As", "As", "As", "As", "As", "Ga", "Ga", "Ga", "Ga", "Ga", "Ga", "As", "As", "As", "As", "As", "As", "Ga", "Ga", "Ga", "Ga", "Ga", "Ga", "As", "As", "As", "As", "As", "Ti", "As", "Cu", "Ti", "Ti", "Ti", "Al", "Cu", "Ti", "Cu", "Cu", "Cu", "Al", "Cu", "Al", "Al", "Ti", "Ti", "Cu", "Cu", "Cu", "Cu", "Ti", "Cu", "Al", "Cu", "Cu", "Al", "Ti", "Al", "Cu", "Al", "Ti", "Ti", "Ti", "Ti", "Cu", "Cu", "Cu", "Cu", "Cu", "Cu", "Cu", "Cu", "Al", "Al", "Al", "Al", "Ti", "Ti", "Ti", "Ti", "Cu", "Cu", "Cu", "Cu", "Cu", "Cu", "Cu", "Cu", "Al", "Al", "Al", "Al", "Ti", "Ti", "Ti", "Ti", "Cu", "Cu", "Cu", "Cu", "Cu", "Cu", "Cu", "Cu", "Al", "Al", "Al", "Al"], "cartesian_positions_angstrom": [[-2.942, 3.043, -15.45], [-8.937, 9.105, -15.441], [-1.445, 7.506, -15.492], [-12.013, 12.144, -15.398], [-6.474, 8.53, -15.421], [-3.415, 5.581, -15.436], [1.49, 4.569, -15.454], [-0.395, 2.625, -15.447], [-5.914, 6.025, -15.363], [-3.924, 8.059, -15.392], [-4.371, 10.579, -15.398], [-9.957, 14.104, -15.356], [-9.507, 11.548, -15.362], [-7.433, 13.671, -15.343], [-6.894, 11.112, -15.073], [-1.004, 5.027, -14.654], [-5.413, 9.453, -13.347], [-4.155, 4.23, -13.348], [-1.671, 1.881, -13.328], [-8.841, 15.174, -13.258], [-5.068, 7.01, -13.244], [-11.013, 12.961, -13.26], [-8.543, 12.587, -13.305], [-2.563, 6.727, -13.253], [-2.922, 9.181, -13.212], [-7.877, 7.916, -13.228], [0.702, 3.544, -13.211], [-10.082, 10.156, -13.16], [-6.462, 11.593, -12.443], [-0.092, 6.053, -12.002], [-7.967, 9.909, -11.576], [-1.872, 4.026, -11.626], [-4.049, 5.764, -11.324], [-7.911, 14.044, -11.306], [-4.006, 10.334, -11.285], [0.032, 2.117, -11.279], [1.851, 5.884, -10.027], [-6.03, 10.039, -9.928], [-9.867, 10.01, -9.938], [-9.953, 14.006, -9.924], [-1.998, 6.086, -9.935], [-2.022, 10.041, -9.877], [-1.965, 3.972, -8.563], [-9.974, 12.014, -8.516], [-6.004, 8.043, -8.487], [2.021, 3.985, -8.524], [-6.009, 12.037, -8.489], [-1.978, 8.025, -8.491], [-11.995, 12.048, -7.111], [-4.005, 12.029, -7.081], [-3.964, 4.007, -7.113], [0.012, 3.996, -7.105], [-8.001, 12.056, -7.068], [-4.005, 8.013, -7.074], [-8.016, 10.032, -5.669], [-8.021, 14.06, -5.669], [-4.005, 6.003, -5.675], [-4.0, 10.024, -5.666], [0.007, 2.006, -5.674], [0.009, 6.011, -5.685], [-6.015, 6.015, -4.253], [-6.015, 10.024, -4.253], [-2.005, 2.005, -4.253], [-2.005, 6.015, -4.253], [-10.024, 10.024, -4.253], [-10.024, 14.034, -4.253], [-6.015, 8.019, -2.835], [-6.015, 12.029, -2.835], [-2.005, 4.01, -2.835], [-2.005, 8.019, -2.835], [-10.024, 12.029, -2.835], [2.005, 4.01, -2.835], [-4.01, 4.01, -1.418], [-4.01, 8.019, -1.418], [0.0, 0.0, -1.418], [0.0, 4.01, -1.418], [-8.019, 8.019, -1.418], [-8.019, 12.029, -1.418], [-4.01, 6.015, 0.0], [-4.01, 10.024, 0.0], [0.0, 2.005, 0.0], [0.0, 6.015, 0.0], [-8.019, 10.024, 0.0], [-8.019, 14.034, 0.0], [-2.005, 2.005, 1.418], [-2.005, 6.015, 1.418], [-10.024, 10.024, 1.418], [2.005, 2.005, 1.418], [-6.015, 6.015, 1.418], [-6.015, 10.024, 1.418], [-2.005, 4.01, 2.835], [-2.005, 8.019, 2.835], [-10.024, 12.029, 2.835], [2.005, 4.01, 2.835], [-6.015, 8.019, 2.835], [-6.015, 12.029, 2.835], [0.0, 0.0, 4.253], [0.0, 4.01, 4.253], [-8.019, 8.019, 4.253], [-8.019, 12.029, 4.253], [-4.01, 4.01, 4.253], [-4.01, 8.019, 4.253], [-0.006, 2.01, 5.688], [0.012, 6.013, 5.673], [-8.038, 10.029, 5.669], [-8.044, 14.041, 5.669], [-3.986, 6.008, 5.669], [-4.018, 10.014, 5.668], [-1.995, 10.006, 7.054], [-6.033, 10.011, 7.079], [-1.978, 5.963, 7.098], [-10.054, 10.081, 7.079], [1.999, 6.006, 7.122], [1.998, 2.037, 7.123], [-6.064, 12.048, 8.438], [-1.932, 7.998, 8.469], [-6.04, 7.978, 8.488], [-10.059, 12.064, 8.539], [-1.958, 3.988, 8.57], [2.006, 4.03, 8.571], [-3.944, 7.992, 9.792], [-8.027, 12.048, 9.918], [-4.137, 12.005, 9.879], [-3.977, 4.002, 9.949], [-0.004, 0.039, 10.041], [0.033, 3.918, 10.055], [-4.392, 9.886, 11.286], [-4.108, 6.055, 11.31], [-7.936, 10.01, 11.362], [-8.159, 14.02, 11.401], [0.058, 6.028, 11.391], [-6.166, 7.793, 11.77], [0.234, 2.025, 11.742], [2.587, 4.487, 12.556], [-6.167, 10.25, 13.19], [-3.709, 7.829, 13.208], [-0.004, 4.243, 13.257], [-2.361, 2.68, 13.318], [-2.749, 5.18, 13.305], [-9.737, 13.964, 13.345], [-6.942, 13.066, 13.374], [-8.809, 11.197, 13.404], [-0.936, 7.04, 13.392], [-11.256, 11.538, 13.461], [-3.595, 10.355, 13.422], [-5.326, 5.537, 13.472], [-8.475, 8.661, 13.491], [-0.861, 1.056, 15.114], [-6.71, 7.274, 15.405], [0.635, 5.607, 15.421], [-4.236, 6.657, 15.451], [-7.333, 9.746, 15.448], [-1.3, 3.594, 15.478], [-3.814, 4.127, 15.448], [-2.36, 8.563, 15.469], [-4.78, 9.201, 15.489], [-8.382, 14.595, 15.529], [-5.406, 11.612, 15.5], [-7.887, 12.169, 15.51], [-9.856, 10.135, 15.548], [-1.805, 6.089, 15.49], [-10.369, 12.665, 15.566], [1.141, 3.105, 15.532], [-3.349, 7.653, 17.64], [-6.327, 10.62, 17.65], [-9.391, 13.658, 17.704], [-0.32, 4.601, 17.654], [-2.832, 5.134, 17.609], [-5.843, 8.121, 17.693], [-8.847, 11.156, 17.649], [0.091, 2.045, 17.518], [2.217, 4.17, 17.531], [-0.836, 7.131, 17.591], [-3.791, 10.19, 17.59], [-6.866, 13.126, 17.642], [-2.353, 2.614, 17.583], [-5.331, 5.631, 17.569], [-8.347, 8.646, 17.59], [-11.369, 11.624, 17.628], [-6.854, 7.122, 19.809], [-9.865, 10.135, 19.779], [-0.846, 1.117, 19.769], [-3.84, 4.12, 19.759], [-2.329, 8.637, 19.739], [-5.341, 11.646, 19.74], [-8.343, 14.673, 19.796], [0.683, 5.639, 19.776], [-1.353, 3.598, 19.77], [-4.35, 6.63, 19.73], [-7.357, 9.624, 19.744], [-10.394, 12.622, 19.791], [-1.836, 6.126, 19.77], [-4.837, 9.14, 19.835], [-7.858, 12.14, 19.795], [1.161, 3.12, 19.768], [-6.324, 10.604, 21.878], [-9.374, 13.659, 21.876], [-0.319, 4.606, 21.886], [-3.362, 7.656, 21.881], [-5.941, 8.039, 22.079], [-8.836, 11.138, 21.951], [0.118, 2.067, 21.988], [-2.838, 5.136, 21.945], [-0.839, 7.125, 21.94], [-3.758, 10.215, 22.087], [-6.868, 13.125, 21.95], [2.234, 4.177, 21.995], [-5.327, 5.611, 21.87], [-8.378, 8.638, 21.873], [-11.35, 11.629, 21.96], [-2.343, 2.626, 21.976]]}}], "notes_on_the_results": {"notes": ["in cells 1 and 2 the two interfaces together are rich in the semiconductor's anions, as the search could choose among a face's endings and add atoms; a real contact with fewer to draw on could have another barrier", "at electron barriers under 0.23 eV the Fermi level is inside r²SCAN's own conduction band, whose electrons may hold the barrier up", "the search could add or remove atoms at the chemical potentials given, as if from a reservoir, and the interface energy includes what that gained; had the two crystals been their only source, with pure elements left over, the same cells would give 1.48 J/m², or less if those elements reacted in turn", "the calculated gap is 0.2 to 0.4 eV narrower than the measured one"]}, "run_times": ["structure search with the learned potential PET-MAD, 5 runs (143 to 216 atoms): 609 to 994 s each on 16 vCPUs (AMD EPYC).", "r²SCAN relaxation in our DFT code (143 atoms): 129 s on 16 vCPUs (AMD EPYC).", "r²SCAN single point in our DFT code (143 atoms): 1,886 s on 16 vCPUs (Intel Xeon).", "r²SCAN relaxation in our DFT code (211 atoms): 263 s on 60 vCPUs (AMD EPYC).", "r²SCAN single point in our DFT code (211 atoms): 277 s on 60 vCPUs (AMD EPYC)."]}